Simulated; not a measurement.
{"title": "Diffusion of Ge through β-W, by vacancies", "series": ["Ge in elemental metals, on the host's site", "Guests in β-W, on the host's site"], "method": "Plane-wave PAW DFT in our DFT code, in a neutral periodic cell of the ideal crystal, of fixed size, at 0 K, with no zero-point energy or spin–orbit coupling. The learned potential PET-OMat-S 1.0 proposed starting structures, and gives none of the values. r²SCAN relaxed them with quicker settings: a 2×2×2 k-mesh, a smearing of 0.2 eV, coarser grids, larger cores for a host's late metals, and plane waves that fade out around 390 eV. r²SCAN's energies are single points at those structures, on a 5×5×5 mesh (interpolated from a coarser one) with that cutoff at 390 eV and a search for lower electronic and magnetic states, and are extrapolated from a smearing of 0.1 eV to none. PBEsol, RPBE and optB86b-vdW gave single points on the coarse mesh, with spin only where r²SCAN has moments and with those structures stretched to each one's own lattice, and take r²SCAN's correction for the mesh.", "search": "The potential found 16 forms and tried 63 paths between them. r²SCAN then made 22 relaxations, screened the saddles that could matter by single points, and made 10 climbing-image elastic bands, from bent starts. No saddle's vibrations were calculated. The search allows one vacancy, within 5.1 Å of the guest, and at most one host atom on a wrong site, so it leaves out clusters of vacancies. This is diffusion through the perfect lattice, while in a real film grain boundaries are often much faster.", "definitions": "The migration barrier is the highest saddle of the lowest path found on which the guest can travel without end, over the defect's lowest form. The pair has to travel as a whole, so the vacancy must also get round the guest, or leave it and come back. A binding energy is positive where the two attract. The activation energies are the highest saddle over the lone guest on its site, with and without the cost of making the vacancy, and hold at low temperature while few guests are paired. But where a vacancy costs less than the binding energy, most guests on these sites are paired in equilibrium, so the one with equilibrium vacancies counts from the pair, and equals the migration barrier. Clusters aren't allowed for. A guest that prefers another sort of site has to pay that difference too. A removed host atom joins the host. A relaxation volume is by how much the defect would swell a free crystal, and directions are on the conventional cell's three axes.", "known_errors": "Against measurements, the main method's activation energies were 7% off on average (0.23 eV, and at worst 32% too low, for Pt in Pt) for self-diffusion in 9 metals, and 6% off on average (0.22 eV, and at worst 17% too high, for Al in Zr) for 14 solutes in Ni, W, Ti and Zr. Differences between guests in one host were off by 0.28 eV, which is 74% of their mean size, and 10 of the 11 over 0.3 eV had the right sign. That misses our mark for the differences. The barrier wasn't checked apart from the other terms. In tests, a final mesh 1.6 times as dense moved 9 barriers by 0.01 eV on average (0.4% of their size, and 0.03 eV at most), and 21 vacancies' formation energies by 0.03 eV on average (1.4% of their size, and 0.13 eV at most). Cells of twice the size moved 14 barriers by 0.09 eV on average (3.0% of their size, and 0.39 eV at most), and 12 vacancies' formation energies by 0.07 eV on average (2.3% of their size, and 0.29 eV at most). VASP in our DFT code's place moved 7 barriers by 0.01 eV on average (0.3% of their size, and 0.02 eV at most), and 4 vacancies' formation energies by 0.01 eV on average (0.3% of their size, and 0.02 eV at most). The search can miss a lower path or form. Of 53 routes that a test searched again, twice as hard and with other potentials, 4 ended with a saddle or a resting form over 0.1 eV lower, and 2 with one that much higher, by up to 23% of the barrier. Binding energies are less sure in proportion. The denser mesh moved 7 of them by 0.03 eV on average (9% of their size, and 0.06 eV at most), and the larger cells moved 10 by 0.04 eV (10%, and 0.14 eV at most).", "host": {"name": "β-W", "structure": "A15 (the β phase)", "space_group": "Pm-3n (223)", "r²SCAN lattice constants, Å": [5.054, 5.054, 5.054], "r²SCAN bulk modulus, GPa": 314, "supercell": "128 sites, at least 14.29 Å from their images"}, "values": {"migration barrier, eV": {"r²SCAN": 2.99, "PBEsol": 2.75, "RPBE": 2.71, "optB86b-vdW": 2.68}, "vacancy's formation energy, eV": {"r²SCAN": 3.76, "PBEsol": 3.75, "RPBE": 3.47, "optB86b-vdW": 3.61}, "activation energy with equilibrium vacancies, eV": {"r²SCAN": 6.28, "PBEsol": 6.09, "RPBE": 5.74, "optB86b-vdW": 5.86}, "binding energy of the lowest pair, eV": {"r²SCAN": 0.47, "PBEsol": 0.42, "RPBE": 0.43, "optB86b-vdW": 0.43}, "activation energy at a fixed concentration of vacancies, eV": {"r²SCAN": 2.52, "PBEsol": 2.34, "RPBE": 2.28, "optB86b-vdW": 2.25}, "the path's highest hop that moves the guest": {"in which": "the guest moves 3.07 Å", "its top over the lowest pair, eV": {"r²SCAN": 1.49, "PBEsol": 1.49, "RPBE": 1.3, "optB86b-vdW": 1.36}}, "directions": "That barrier is for travel in all three dimensions.", "agreement": "r²SCAN, PBEsol, RPBE and optB86b-vdW put the migration barrier from 2.68 to 2.99 eV, a spread of 10% of r²SCAN's value."}, "rates": {"about": "Each is log₁₀ of a rate in s⁻¹, as ν exp(−E/kT) with that functional's energy. ν is 2.9 THz, the frequency in a sine-shaped well of the limiting hop's r²SCAN height, length and mass. That leaves out the entropy and the number of equivalent hops, which can add two or more decades, and an error of 0.1 eV is 0.75 decades at 400 °C.", "one pair's passages over the highest saddle": {"100 °C": {"r²SCAN": -27.9, "PBEsol": -24.7, "RPBE": -24.1, "optB86b-vdW": -23.8}, "400 °C": {"r²SCAN": -9.9, "PBEsol": -8.2, "RPBE": -7.8, "optB86b-vdW": -7.6}, "800 °C": {"r²SCAN": -1.6, "PBEsol": -0.5, "RPBE": -0.3, "optB86b-vdW": -0.1}}, "one guest atom's, with equilibrium vacancies": {"100 °C": {"r²SCAN": -72.4, "PBEsol": -69.8, "RPBE": -65.1, "optB86b-vdW": -66.6}, "400 °C": {"r²SCAN": -34.6, "PBEsol": -33.1, "RPBE": -30.6, "optB86b-vdW": -31.4}, "800 °C": {"r²SCAN": -17.1, "PBEsol": -16.1, "RPBE": -14.5, "optB86b-vdW": -15.0}}}, "the lowest form, in r²SCAN": {"form": "The guest is on a site of W, 0.07 Å from its centre. Empty site: W (2.8 Å from the guest).", "guest's nearest atoms' distances, Å": {"W": [2.74, 2.78, 2.78, 2.81, 2.81, 2.83, 2.83, 2.84, 2.84, 2.84, 2.86]}, "guest's Bader charge, e": -0.68, "guest's Bader volume, Å³": 17.0, "guest's moment, μB": 0.0, "relaxation volume, Å³": -8.8, "atoms around the guest (x y z from it, Å)": "W -1.17 0.00 2.48; W 2.47 -1.28 -0.04; W 2.47 1.28 -0.04; W -0.05 -2.53 1.21; W -0.05 2.53 1.21; W -0.05 -2.49 -1.33; W -0.05 2.50 -1.33; W -2.54 1.28 -0.05; W -2.54 -1.28 -0.05; W 1.23 0.00 -2.56; W -1.31 0.00 -2.54"}, "the highest saddle, in r²SCAN": {"on a hop in which": "an atom of W moves 2.76 Å", "that atom's nearest atoms' distances, Å": {"W": [2.5, 2.6, 2.74, 2.89, 2.97, 3.01], "Ge": [2.75]}, "guest's nearest atoms' distances, Å": {"W": [2.52, 2.53, 2.62, 2.73, 2.75, 2.83, 2.87, 2.88, 2.93, 3.04, 3.16]}, "guest's Bader charge, e": -0.52, "guest's Bader volume, Å³": 15.2, "guest's moment, μB": 0.0, "relaxation volume, Å³": -7.7, "atoms around the guest (x y z from it, Å)": "W -2.49 0.18 0.37; W 2.51 0.12 0.32; W -1.30 0.15 -2.28; W 1.26 -2.40 0.29; W 0.12 0.96 2.57; W 1.25 -1.14 -2.27; W 1.21 2.58 0.34; W -1.26 -2.39 -0.99; W 1.25 1.41 -2.25; W -1.25 -2.30 1.55; W -1.28 2.70 -1.02; W 1.38 -1.18 2.87; W -1.39 2.79 1.51"}, "path": {"about": "Energies here are r²SCAN's with the quicker settings, over form A, which is the lowest with the final ones. These hops can be repeated without end, and each round advances the guest by 3.57 Å along [1 -1 0] on average.", "forms": {"A": {"energy, eV": 0.0, "form": "The guest is on a site of W, 0.07 Å from its centre. Empty site: W (2.8 Å from the guest)."}, "B": {"energy, eV": 0.88, "form": "The guest lies off the sites, 0.75 Å from the nearest. Empty sites: W (0.7 Å from the guest), W (2.1 Å from the guest)."}, "C": {"energy, eV": 0.58, "form": "The guest is on a site of W, 0.02 Å from its centre. Empty site: W (3.1 Å from the guest)."}}, "hops": [{"from": "A", "to": "A", "in which": "an atom of W moves 2.24 Å", "top, eV": 1.64}, {"from": "A", "to": "B", "in which": "the guest moves 2.06 Å", "top, eV": 0.96}, {"from": "B", "to": "C", "in which": "an atom of W moves 2.76 Å", "top, eV": 2.98}, {"from": "C", "to": "C", "in which": "the guest moves 3.07 Å", "top, eV": 1.51}, {"from": "C", "to": "B", "in which": "an atom of W moves 2.76 Å", "top, eV": 2.98}, {"from": "B", "to": "A", "in which": "the guest moves 2.06 Å", "top, eV": 0.96}]}, "run_times": ["r²SCAN relaxation of the perfect supercell, in our DFT code (128 atoms): 149 s on 16 vCPUs (AMD EPYC).", "r²SCAN single points at the full cutoff, on the fine mesh with a search for lower electronic states, and on the coarse mesh, in our DFT code, 2 runs (127 to 128 atoms): 1,585 to 1,845 s each on 16 vCPUs (AMD EPYC).", "single points in PBEsol, RPBE, optB86b-vdW, in our DFT code, 2 runs (127 to 128 atoms): 244 to 515 s each on 8 vCPUs (AMD EPYC, Intel Xeon).", "relaxations of a reference crystal or molecule in each functional, in our DFT code, 6 runs (1 to 8 atoms): 4 to 27 s each on 8 vCPUs (AMD EPYC, Intel Xeon).", "a search for forms and paths with the learned potential PET-OMat-S 1.0, which only proposes structures (127 atoms): 340 s on 8 vCPUs (Intel Xeon).", "a stretch of the search for the lowest path, which is many r²SCAN relaxations and elastic bands, in our DFT code (127 atoms): 331 s on one H100.", "r²SCAN single points at the full cutoff, on the fine mesh with a search for lower electronic states, and on the coarse mesh, in our DFT code, 6 runs (127 to 128 atoms): 41 to 52 s each on one H100.", "single points in PBEsol, RPBE, optB86b-vdW, in our DFT code, 2 runs (127 to 128 atoms): 13 to 39 s each on one H100.", "a search for single sites' forms with the learned potential PET-OMat-S 1.0, which only proposes structures, 2 runs (127 to 128 atoms): 67 to 519 s each on 4 vCPUs (AMD EPYC, Intel Xeon).", "r²SCAN relaxations of one site, in our DFT code, 2 runs (127 to 128 atoms): 486 to 580 s each on 8 vCPUs (AMD EPYC 9755, Intel Xeon)."]}